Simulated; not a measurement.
{"formula": "Sc3Pt2CuIn3", "space_group": "P-62m", "property": "electric field gradients and quadrupole couplings", "method": {"name": "r²SCAN", "program": "dft", "known_error": "These runs use's own PAW data, which differ from the ground state's."}, "notes": ["The gradients are for atoms at rest. Vzz is the tensor's principal value of largest size. A coupling is the size of eQVzz/h, for the isotope's tabulated quadrupole moment Q (Stone, IAEA, INDC(NDS)-0833, 2021).", "Spin–orbit coupling is left out, which can move the gradients at and beside Pt and In. In our tests it moved some heavy elements' by next to nothing, and Bi's in Bi₂Se₃ by over half.", "We haven't compared a gradient at Pt with measurement, so the known error doesn't cover it."], "caution": "Some of these results are doubtful; see the notes after them.", "structure": {"cell": {"a": 7.584, "c": 3.4}, "sites": [["Sc", "3f", 0.4039, 0, 0], ["Pt", "2d", "1/3", "2/3", 0.5], ["Cu", "1a", 0, 0, 0], ["In", "3g", 0.7356, 0, 0.5]], "relaxed_in": "r²SCAN", "starting_structure": "a calculated one from the Open Quantum Materials Database"}, "values": {"sites": {"Sc": {"Vzz_1e21_V_per_m2": 2.99, "asymmetry": 0.15, "isotope": "45Sc", "quadrupole_coupling_size_MHz": 15.9, "highest_NQR_line_MHz": 3.41}, "Pt": {"Vzz_1e21_V_per_m2": 34.5, "asymmetry": 0.0, "Vzz_axis": "along c"}, "Cu": {"Vzz_1e21_V_per_m2": 3.87, "asymmetry": 0.0, "isotope": "63Cu", "quadrupole_coupling_size_MHz": 20.6, "highest_NQR_line_MHz": 10.3}, "In": {"Vzz_1e21_V_per_m2": 8.42, "asymmetry": 0.8, "isotope": "115In", "quadrupole_coupling_size_MHz": 157, "highest_NQR_line_MHz": 24.8}}}, "ground_state": {"method": "r²SCAN", "program": "dft", "energy_above_hull_meV_per_atom": 0, "magnetic_order": "none"}, "notes_on_the_results": {"notes": ["By Löwdin's projections in the DFT code, Pt's d orbitals hold 9.03 electrons, and dxy + dx²−y² − (dxz + dyz)/2 − dz² is −0.04, with z along the axis of Vzz. These counts move charge from anions to cations, so they compare only between sites with like neighbours, and to about 0.03 electron. A positive imbalance makes Vzz more positive, but uneven p orbitals, which aren't counted, often outweigh it.", "The gradient at Pt is what is left of large parts that cancel.", "At Sc, Cu and In, a coarser mesh of k-points may change the gradient by up to a quarter, or by 0.04 × 10²¹ V/m² where it is small."]}, "run_times": {"this_property": ["r²SCAN single point with electric field gradients (9 atoms, 2,904 k-points): 2.2 min on 4 vCPUs (Intel Xeon).", "r²SCAN single point with electric field gradients on a coarser k-mesh as a check (9 atoms, 1,539 k-points): 34 s on 4 vCPUs (Intel Xeon).", "r²SCAN single point (9 atoms, 735 k-points): 34 s on 4 vCPUs (AMD EPYC).", "Together these used 13 vCPU-minutes."]}}